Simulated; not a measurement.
{"formula": "RbPaTe2Cl", "space_group": "P2_1/m", "property": "magnetic ground state among collinear orders", "method": {"name": "r²SCAN+rVV10", "program": "dft", "known_error": "On compounds of Ce, Yb and the actinides in our tests, it told rightly whether a magnet has a net moment or is an antiferromagnet in 29 of 41, and gave moments to 30 of 43 that have no magnetic order. Its competing phases and elements may have used any of our builds. Put on one zero, their energies agreed within 0.13 meV per atom in nine of ten, but about one magnetic run in fifty ended in another state."}, "notes": ["The moments are spins alone, and a site's is that within a sphere whose radius is about 0.4 of its atom's shortest bond.", "The values with spin–orbit coupling rest on a further run, with no atom moved and the spins started along c. All the others leave it out.", "Few compounds of Pa have been made, so a missing competing phase is likelier than usual.", "A partly filled 5f shell has several states in r²SCAN, and a calculation can end in one that is up to 0.1 eV per atom above the lowest, with another gap and another ranking of the magnetic orders.", "The moments on protactinium are the spins alone, without the orbital moment, which opposes the spin and is usually as large or larger. The real moments on protactinium, and their order, may be quite different, or they may vanish.", "The fillings of the 5f orbitals in these states weren't compared, so some of the difference between them may not be a coupling of the spins.", "r²SCAN puts the filled 5f levels of protactinium too high and the empty ones too low, so the real gap may be much wider than r²SCAN's.", "With spin–orbit coupling a gap in r²SCAN+rVV10 is usually too narrow, so it needn't be nearer the real one than the gap without."], "caution": "Some of these results are doubtful; see the notes after them.", "values": {"magnetic_order": "antiferromagnetic", "kind_of_order_is_decided_in_this_method": true, "net_moment_μB_per_formula_unit": 0.0, "site_moments_μB": {"Pa": [0.97, -0.97]}, "with_spin_orbit": {"sizes_of_spin_moments_μB": {"Pa": 0.88}}, "without_it_on_the_same_k_points": {"sizes_of_spin_moments_μB": {"Pa": 0.97}}, "list_of_orders": [{"order": "the ground state's order (spins opposed in all of the Pa–Pa pairs at 4.50 Å, half at 4.60 Å, half at 7.72 Å and half at 7.82 Å)", "energy_meV_per_magnetic_atom": -155}, {"order": "parallel spins", "energy_meV_per_magnetic_atom": 0}, {"order": "spins opposed in none of the Pa–Pa pairs at 4.50 Å, none at 4.60 Å, all at 7.72 Å and none at 7.82 Å", "energy_meV_per_magnetic_atom": 0.1}, {"order": "spins opposed in none of the Pa–Pa pairs at 4.50 Å, none at 4.60 Å, none at 7.72 Å and all at 7.82 Å", "energy_meV_per_magnetic_atom": 0.2}]}, "structure": {"cell": {"a": 9.254, "b": 4.501, "c": 9.688, "beta": 106.24}, "sites": [["Rb", "2e", 0.2087, 0.25, 0.304], ["Pa", "2e", 0.3371, 0.25, 0.8132], ["Te", "2e", 0.6248, 0.25, 0.3832], ["Te", "2e", 0.6876, 0.25, 0.9672], ["Cl", "2e", 0.0431, 0.25, 0.7052]], "relaxed_in": "r²SCAN+rVV10", "starting_structure": "a calculated one from the Alexandria database"}, "ground_state": {"method": "r²SCAN+rVV10", "program": "dft", "energy_above_hull_meV_per_atom": 23}, "notes_on_the_results": {"notes": ["By their coarse meshes of k-points, the list's energies can be several meV off.", "The crystal's relaxation moved far from the starting structure.", "Spins are opposed in all of the Pa–Pa pairs at 4.50 Å and in half at 4.60 Å. The spins form alternating (210) layers, 3.2 Å apart.", "This is the lowest state found from 16 collinear starts. The list's distances and energies, per Pa, are from rougher runs with fewer k-points, on one structure close to the final one. With the two compared states relaxed and with the full k-points, this state lies 137 meV per Pa below parallel spins. The list leaves out further states, from +2.8 up. In the list, the states at 0, +0.1 and +0.2 are metals."]}}